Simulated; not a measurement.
{"formula": "SiC", "space_group": "F-43m", "property": "a dopant's or impurity's charge states, levels and formation energy", "of": {"defect": "Zn on C's site"}, "series": ["Guests on C's site in SiC (F-43m)", "Zn on C's site in different crystals"], "results": {"r²SCAN": {"method": {"name": "r²SCAN supercell at one k-point, searched from several starting structures in PBEsol, corrected for its size, and set against HSE06's band edges, with the energies of the states that are stable or nearly so from a larger supercell of 144 atoms", "program": "VASP 6.6.1 for the supercells and the alignment of the band edges, and our DFT code for the host's permittivities, gap in HSE06 and competing phases, with our own scripts for the search, the relaxations and the size correction", "known_error": "As it's run here, against 16 measured levels of s and p elements on a site (12 in Si or Ge), this method was 0.09 eV off on average, or 7% of the gap (34% at worst), where guessing mid-gap is 31% off. That passed our mark. It gave no value for 2 more. The tests of the method as it's run here weren't blind: the calculation, and our rules for which values count, were refined after results on those cases had been seen, though nothing was fitted to them. Formation energies were checked only for 8 interstitial 3d metals in Si, and were 0.43 eV (16%) from measured ones on average, and mostly too low.", "formation_energies": "They are VASP's, all lowered by 0.05 eV, which is our DFT code's difference from it on single points at a charge of +1, each with its own elements. That is because VASP's PAW files here are lighter. At a charge of +4 the shifted energy still lies about 0.10 eV above our DFT code's."}, "values": {"host_band_gap_in_HSE06_eV": 2.23, "stable_charges": [4, 3, 2, 1, 0], "further_charges_may_be_stable": true, "transition_levels": [{"charges": "+4/+3", "above_valence_band_eV": 0.4, "below_conduction_band_eV": 1.82}, {"charges": "+3/+2", "above_valence_band_eV": 0.6, "below_conduction_band_eV": 1.63}, {"charges": "+2/+1", "above_valence_band_eV": 1.01, "below_conduction_band_eV": 1.21}, {"charges": "+1/0", "above_valence_band_eV": 1.88, "below_conduction_band_eV": 0.34}], "formation_energy_with_fermi_level_at_valence_band_top_eV": {"+4": 2.86, "+3": 3.27, "+2": 3.86, "+1": 4.88, "0": 6.76, "-1": 9.07, "-2": 12.01}, "formation_energy_with_fermi_level_in_mid_gap_eV": 5.99, "growth_for_these_energies": {"favours_the_defect": "most", "chemical_potentials_from_elements_at_0_K_eV": {"Zn": 0.0, "C": -0.59}, "in_equilibrium_with": ["elemental Si", "elemental Zn"]}, "unpaired_electrons": {"+4": 0, "+3": 1, "+2": null, "+1": null, "0": null}}, "bader_charges": {"method": "Bader's partition of r²SCAN's density in our DFT code, on VASP's structures and spins, in units of e. They are usually much smaller than formal charges.", "by_the_cell's_charge": {"+4": {"guest": 0.22, "atom_that_it_replaces": -2.89, "nearest_neighbours": [{"element": "Si", "count": 3, "mean_charge": 2.62, "in_the_perfect_crystal": 2.89}, {"element": "C", "count": 3, "mean_charge": -2.75, "in_the_perfect_crystal": -2.89}]}, "+3": {"guest": -0.26, "atom_that_it_replaces": -2.89, "nearest_neighbours": [{"element": "Si", "count": 4, "mean_charge": 2.55, "in_the_perfect_crystal": 2.89}]}, "+2": {"guest": -0.46, "atom_that_it_replaces": -2.89, "nearest_neighbours": [{"element": "Si", "count": 4, "mean_charge": 2.48, "in_the_perfect_crystal": 2.89}]}, "+1": {"guest": -0.65, "atom_that_it_replaces": -2.89, "nearest_neighbours": [{"element": "Si", "count": 4, "mean_charge": 2.41, "in_the_perfect_crystal": 2.89}]}, "0": {"guest": -0.82, "atom_that_it_replaces": -2.89, "nearest_neighbours": [{"element": "Si", "count": 4, "mean_charge": 2.33, "in_the_perfect_crystal": 2.89}]}}}, "second_code": {"method": "Our DFT code repeated the stable states in r²SCAN as single points on VASP's structures and spins, with its own PAW files and its own energies of the elements. It then searched each for a lower electronic state, with the spin free and the atoms held. The structures, the band edges, any change in a larger supercell and any hydrogen-like estimate are taken from the first calculation, so those aren't checked.", "levels_above_valence_band": {"(+4/+3)": {"VASP_eV": 0.4, "dft_eV": 0.47, "difference_as_percent_of_the_gap": 3.0}, "(+3/+2)": {"VASP_eV": 0.6, "dft_eV": 0.62, "difference_as_percent_of_the_gap": 0.9}, "(+2/+1)": {"VASP_eV": 1.01, "dft_eV": 1.03, "difference_as_percent_of_the_gap": 0.8}, "(+1/0)": {"VASP_eV": 1.88, "dft_eV": 1.88, "difference_as_percent_of_the_gap": -0.2}}, "formation_energy_from_the_elements_in_mid_gap": {"VASP_eV": 6.63, "dft_eV": 6.58, "difference_as_percent": -0.7}, "search_by_charge": {"+4": "It found no state more than 0.05 eV lower.", "+3": "It found no state more than 0.05 eV lower.", "+2": "It found no state more than 0.05 eV lower.", "+1": "It found no state more than 0.05 eV lower.", "0": "It found no state more than 0.05 eV lower."}}, "g0w0": {"method": "Our DFT code ran G₀W₀ from r²SCAN, without spin–orbit coupling, on the host's own cell, with a k-mesh of 6×6×6, and on the defect's closed shells, with the supercell's 72 sites and one k-point. A closed shell's quasiparticle gives the level with the atoms held, and our own code corrects that for the cell's size, taking its charge as a point. VASP's energy of the relaxation that follows is added where an electron leaves, and subtracted where one arrives. A level that takes several electrons at once is the mean of its steps. These levels weren't converged in the cell's size or checked against measurements, and a d or f level can depend strongly on the functional from which G₀W₀ starts.", "host's_gap_eV": 2.59, "levels": {"(+4/+3)": {"r²SCAN's_level_as_percent_of_HSE06's_gap": 18, "G₀W₀'s_level_above_its_valence_band_eV": 0.35, "as_percent_of_its_gap": 14, "steps": [{"from_charge": 4, "to_charge": 3, "G₀W₀'s_level_with_the_atoms_held_eV": 0.87, "r²SCAN's_relaxation_energy_eV": 0.64, "change_in_a_larger_supercell_eV": 0.12}]}}}}, "HSE06": {"method": {"name": "HSE06 supercell at one k-point, with the atoms relaxed from where r²SCAN left them after a search in PBEsol, and corrected for its size, with r²SCAN's changes of energy in a larger supercell of 144 atoms", "program": "Our DFT code, after the semilocal runs in VASP 6.6.1, with our own scripts for the search, the relaxations and the size correction", "known_error": "As it's run here, against 18 measured levels of s and p elements on a site (13 in Si or Ge), this method was 0.08 eV off on average, or 9% of the gap (36% at worst), and mostly too high, where guessing mid-gap is 32% off. That passed our mark. The tests of the method as it's run here weren't blind: the calculation, and our rules for which values count, were refined after results on those cases had been seen, though nothing was fitted to them."}, "values": {"host_band_gap_eV": 2.23, "stable_charges": [4, 2, 1, 0, -1], "further_charges_may_be_stable": true, "transition_levels": [{"charges": "+4/+2", "above_valence_band_eV": 0.56, "below_conduction_band_eV": 1.67}, {"charges": "+2/+1", "above_valence_band_eV": 0.94, "below_conduction_band_eV": 1.29}, {"charges": "+1/0", "above_valence_band_eV": 1.8, "below_conduction_band_eV": 0.42}, {"charges": "0/-1", "above_valence_band_eV": 2.21, "below_conduction_band_eV": 0.02}], "capture_of_a_carrier": {"charge_before": 2, "captures": "electron", "zero_phonon_line_eV": 1.29, "relaxation_energy_eV": 0.46, "mean_phonon_energy_meV": 70, "huang_rhys_factor": 6.6, "classical_barrier_to_nonradiative_capture_eV": 0.37, "emission_peak_if_radiative_eV": 0.82, "emission_width_at_300_K_eV": 0.45}}}, "DD-RSH-CAM": {"method": {"name": "DD-RSH-CAM supercell at one k-point, with the atoms relaxed from where r²SCAN left them after a search in PBEsol, and corrected for its size, with r²SCAN's changes of energy in a larger supercell of 144 atoms", "program": "Our DFT code, after the semilocal runs in VASP 6.6.1, with our own scripts for the search, the relaxations and the size correction", "known_error": "As it's run here, against 16 measured levels of s and p elements on a site (13 in Si or Ge), this method was 0.10 eV off on average, or 10% of the gap (42% at worst), and mostly too high, where guessing mid-gap is 31% off. That passed our mark. It gave no value for 2 more. The tests of the method as it's run here weren't blind: the calculation, and our rules for which values count, were refined after results on those cases had been seen, though nothing was fitted to them."}, "values": {"host_band_gap_eV": 2.44, "stable_charges": [4, 2, 1, 0, -1], "further_charges_may_be_stable": true, "transition_levels": [{"charges": "+4/+2", "above_valence_band_eV": 0.75, "below_conduction_band_eV": 1.69}, {"charges": "+2/+1", "above_valence_band_eV": 1.16, "below_conduction_band_eV": 1.29}, {"charges": "+1/0", "above_valence_band_eV": 2.01, "below_conduction_band_eV": 0.44}, {"charges": "0/-1", "above_valence_band_eV": 2.41, "below_conduction_band_eV": 0.03}], "capture_of_a_carrier": {"charge_before": 2, "captures": "electron", "zero_phonon_line_eV": 1.29, "relaxation_energy_eV": 0.46, "mean_phonon_energy_meV": 70, "huang_rhys_factor": 6.5, "classical_barrier_to_nonradiative_capture_eV": 0.38, "emission_peak_if_radiative_eV": 0.83, "emission_width_at_300_K_eV": 0.45}}}}, "formation_energy_from_the_elements_in_mid_gap": {"about": "The guest comes from its element at 0 K, and any atom that it replaces returns to its own, so no compound limits their chemical potentials. The Fermi level is in the middle of HSE06's gap, and each method has its own lowest charge there. The elements have r²SCAN's structures and magnetic orders in each method, but for weak moments and moves worth under 0.05 eV, and any change that r²SCAN found in a larger supercell is added in each. Unless it's noted otherwise, the r²SCAN and rev-vdW-DF2 values are VASP's, shifted by our DFT code's difference from it on single points in r²SCAN. The HSE06 value comes from the same code and supercells as its levels, with no dispersion forces. The rev-vdW-DF2 value comes from single points in VASP on r²SCAN's structures and spins, at each charge within 0.5 eV of the lowest in r²SCAN. HSE06's and rev-vdW-DF2's formation energies haven't been checked against measurements.", "r²SCAN": {"program": "VASP, shifted towards our DFT code", "charge": 1, "energy_eV": 6.58}, "HSE06": {"program": "our DFT code", "charge": 1, "energy_eV": 6.93, "by_charge_with_fermi_level_at_valence_band_top_eV": {"+4": 3.76, "+2": 4.88, "+1": 5.82, "0": 7.62, "−1": 9.83}}, "rev-vdW-DF2": {"program": "VASP, shifted towards our DFT code", "charge": 1, "energy_eV": 6.5}, "agreement": {"on_the_sign": "they agree", "spread_eV": 0.43, "spread_as_percent_of_the_mean_size": 6}}, "explaining_quantities": {"about": "These are for the first supercell, and the charges that came out stable, except those whose energy is only an estimate. Each functional relaxes from the last one's structure, and stops once it's predicted to gain under 8 meV more (16 in r²SCAN, after its first step), so distances may be a few hundredths of an Å off its own minimum, or still the last one's. One k-point can split bonds that should be equal, by as much as 6% for a soft centre in a narrow gap, and so a splitting of that size doesn't show a real distortion. A guest's move off its site may be false too. Orbitals are Kohn–Sham ones at the supercell's one k-point, which misses the band edges, and count from that functional's own valence-band top with no correction for the cell's charge, so they aren't transition levels. The nearest atoms needn't all be bonded.", "host_band_edges_on_r²SCAN's_structure_with_the_mean_potentials_aligned": {"r²SCAN": {"valence_band_top_eV": 0.0, "conduction_band_bottom_eV": 1.72}, "HSE06": {"valence_band_top_eV": -0.49, "conduction_band_bottom_eV": 1.74}}, "host_static_permittivity_in_r²SCAN_principal_values": [9.9, 9.9, 9.9], "r²SCAN": {"moments_and_shares": "within VASP's atomic spheres", "nearest_atoms_of_the_replaced_atom_Å": {"Si": [1.89, 1.89, 1.89, 1.89]}, "by_charge": {"+4": {"nearest_atoms_Å": {"C": [2.14, 2.14, 2.15], "Si": [2.26, 2.27, 2.27, 2.65, 2.65, 2.66]}, "guest_off_its_site_Å": 1.3, "largest_move_of_a_host_atom_Å": 0.4, "the_cell's_moment_μB": 0, "highest_filled_orbital": {"eV": -0.43, "percent_on_the_guest": 1}, "lowest_empty_orbital": {"eV": 1.55, "percent_on_the_guest": 16}}, "+3": {"nearest_atoms_Å": {"Si": [2.22, 2.22, 2.32, 2.33]}, "guest_off_its_site_Å": 0.14, "largest_move_of_a_host_atom_Å": 0.41, "the_cell's_moment_μB": 1, "moment_on_the_guest_μB": 0.18, "highest_filled_orbital": {"eV": 0.53, "percent_on_the_guest": 28}, "lowest_empty_orbital": {"eV": 1.19, "percent_on_the_guest": 29}}, "+2": {"is_settled": false, "nearest_atoms_Å": {"Si": [2.19, 2.2, 2.21, 2.31]}, "guest_off_its_site_Å": 0.14, "largest_move_of_a_host_atom_Å": 0.36, "the_cell's_moment_μB": 2, "moment_on_the_guest_μB": 0.37, "highest_filled_orbital": {"eV": 0.69, "percent_on_the_guest": 28}, "lowest_empty_orbital": {"eV": 1.31, "percent_on_the_guest": 28}}, "+1": {"is_settled": false, "nearest_atoms_Å": {"Si": [2.18, 2.19, 2.19, 2.19]}, "guest_off_its_site_Å": 0.0, "largest_move_of_a_host_atom_Å": 0.3, "the_cell's_moment_μB": 3, "moment_on_the_guest_μB": 0.55, "highest_filled_orbital": {"eV": 0.82, "percent_on_the_guest": 28}, "lowest_empty_orbital": {"eV": 1.62, "percent_on_the_guest": 29}}, "0": {"is_settled": false, "nearest_atoms_Å": {"Si": [2.13, 2.13, 2.17, 2.17]}, "guest_off_its_site_Å": 0.05, "largest_move_of_a_host_atom_Å": 0.28, "the_cell's_moment_μB": 2, "moment_on_the_guest_μB": 0.38, "highest_filled_orbital": {"eV": 1.24, "percent_on_the_guest": 31}, "lowest_empty_orbital": {"eV": 1.84, "percent_on_the_guest": 30}}}}, "HSE06": {"moments_and_shares": "Hirshfeld's and Voronoi's, in our DFT code", "nearest_atoms_of_the_replaced_atom_Å": {"Si": [1.89, 1.89, 1.89, 1.89]}, "by_charge": {"+4": {"nearest_atoms_Å": {"C": [2.13, 2.13, 2.13], "Si": [2.28, 2.29, 2.29, 2.63, 2.63, 2.64]}, "guest_off_its_site_Å": 1.31, "largest_move_of_a_host_atom_Å": 0.42, "the_cell's_moment_μB": 0, "highest_filled_orbital": {"eV": -0.42, "percent_on_the_guest": 1}, "lowest_empty_orbital": {"eV": 2.17, "percent_on_the_guest": 8}}, "+2": {"nearest_atoms_Å": {"Si": [2.21, 2.23, 2.23, 2.37]}, "guest_off_its_site_Å": 0.16, "largest_move_of_a_host_atom_Å": 0.39, "the_cell's_moment_μB": 2, "moment_on_the_guest_μB": 0.46, "highest_filled_orbital": {"eV": 0.86, "percent_on_the_guest": 21}, "lowest_empty_orbital": {"eV": 2.04, "percent_on_the_guest": 20}}, "+1": {"nearest_atoms_Å": {"Si": [2.21, 2.21, 2.21, 2.21]}, "guest_off_its_site_Å": 0.01, "largest_move_of_a_host_atom_Å": 0.33, "the_cell's_moment_μB": 3, "moment_on_the_guest_μB": 0.68, "highest_filled_orbital": {"eV": 0.98, "percent_on_the_guest": 21}, "lowest_empty_orbital": {"eV": 2.24, "percent_on_the_guest": 16}}, "0": {"nearest_atoms_Å": {"Si": [2.15, 2.16, 2.2, 2.2]}, "guest_off_its_site_Å": 0.06, "largest_move_of_a_host_atom_Å": 0.31, "the_cell's_moment_μB": 2, "moment_on_the_guest_μB": 0.47, "highest_filled_orbital": {"eV": 1.47, "percent_on_the_guest": 20}, "lowest_empty_orbital": {"eV": 2.48, "percent_on_the_guest": 19}}, "-1": {"nearest_atoms_Å": {"Si": [2.13, 2.14, 2.14, 2.15]}, "guest_off_its_site_Å": 0.04, "largest_move_of_a_host_atom_Å": 0.28, "the_cell's_moment_μB": 1, "moment_on_the_guest_μB": 0.24, "highest_filled_orbital": {"eV": 1.62, "percent_on_the_guest": 21}, "lowest_empty_orbital": {"eV": 2.69, "percent_on_the_guest": 20}}}}, "DD-RSH-CAM": {"moments_and_shares": "Hirshfeld's and Voronoi's, in our DFT code", "nearest_atoms_of_the_replaced_atom_Å": {"Si": [1.89, 1.89, 1.89, 1.89]}, "by_charge": {"+4": {"nearest_atoms_Å": {"C": [2.14, 2.14, 2.14], "Si": [2.3, 2.3, 2.3, 2.64, 2.64, 2.65]}, "guest_off_its_site_Å": 1.3, "largest_move_of_a_host_atom_Å": 0.44, "the_cell's_moment_μB": 0, "highest_filled_orbital": {"eV": -0.43, "percent_on_the_guest": 2}, "lowest_empty_orbital": {"eV": 2.42, "percent_on_the_guest": 7}}, "+2": {"nearest_atoms_Å": {"Si": [2.22, 2.24, 2.25, 2.38]}, "guest_off_its_site_Å": 0.16, "largest_move_of_a_host_atom_Å": 0.4, "the_cell's_moment_μB": 2, "moment_on_the_guest_μB": 0.44, "highest_filled_orbital": {"eV": 0.95, "percent_on_the_guest": 20}, "lowest_empty_orbital": {"eV": 2.38, "percent_on_the_guest": 15}}, "+1": {"nearest_atoms_Å": {"Si": [2.22, 2.22, 2.23, 2.23]}, "guest_off_its_site_Å": 0.01, "largest_move_of_a_host_atom_Å": 0.34, "the_cell's_moment_μB": 3, "moment_on_the_guest_μB": 0.66, "highest_filled_orbital": {"eV": 1.06, "percent_on_the_guest": 20}, "lowest_empty_orbital": {"eV": 2.56, "percent_on_the_guest": 14}}, "0": {"nearest_atoms_Å": {"Si": [2.17, 2.18, 2.21, 2.21]}, "guest_off_its_site_Å": 0.06, "largest_move_of_a_host_atom_Å": 0.32, "the_cell's_moment_μB": 2, "moment_on_the_guest_μB": 0.46, "highest_filled_orbital": {"eV": 1.57, "percent_on_the_guest": 18}, "lowest_empty_orbital": {"eV": 2.81, "percent_on_the_guest": 18}}, "-1": {"nearest_atoms_Å": {"Si": [2.14, 2.16, 2.16, 2.17]}, "guest_off_its_site_Å": 0.04, "largest_move_of_a_host_atom_Å": 0.29, "the_cell's_moment_μB": 1, "moment_on_the_guest_μB": 0.24, "highest_filled_orbital": {"eV": 1.71, "percent_on_the_guest": 20}, "lowest_empty_orbital": {"eV": 3.0, "percent_on_the_guest": 19}}}}}, "structure": {"host": {"relaxed_in": "r²SCAN", "relaxed_by": "our DFT code", "cell": {"a": 4.357}, "sites": [["Si", "4a", 0, 0, 0], ["C", "4c", 0.25, 0.25, 0.25]], "starting_structure": "a measured one from the Crystallography Open Database"}, "defect_in_r²SCAN": {"supercell_vectors_Å": [[0.0, -4.357, 8.713], [8.713, 0.0, 4.357], [-4.357, 8.713, 0.0]], "the_16_nearest_atoms_from_the_guest_by_charge_Å": {"+4": [["C", 1.42, -0.74, 1.42], ["C", -0.74, 1.43, 1.42], ["C", 1.43, 1.42, -0.75], ["Si", 0.52, -2.14, 0.51], ["Si", 0.52, 0.52, -2.15], ["Si", -2.15, 0.52, 0.52], ["Si", 0.35, 2.6, 0.34], ["Si", 0.34, 0.35, 2.6], ["Si", 2.61, 0.34, 0.34], ["Si", -1.96, -1.96, -1.96], ["C", -0.77, -2.97, 1.46], ["C", 1.46, -2.97, -0.77], ["C", 1.46, -0.77, -2.97], ["C", -2.97, -0.76, 1.46], ["C", -2.97, 1.47, -0.77], ["C", -0.77, 1.46, -2.97]], "+3": [["Si", -1.34, 1.14, 1.35], ["Si", 1.36, 1.14, -1.33], ["Si", -1.29, -1.44, -1.29], ["Si", 1.31, -1.44, 1.29], ["C", 0.01, 2.06, -2.2], ["C", 0.02, 2.06, 2.21], ["C", -2.2, 2.07, 0.01], ["C", 2.22, 2.06, 0.01], ["C", -2.18, -0.12, -2.18], ["C", 2.2, -0.12, 2.19], ["C", -2.24, -0.15, 2.26], ["C", 2.26, -0.16, -2.24], ["C", 0.02, -2.33, -2.18], ["C", -2.19, -2.33, 0.02], ["C", -0.01, -2.33, 2.2], ["C", 2.21, -2.34, -0.01]], "+2, not settled": [["Si", 1.2, -1.38, 1.21], ["Si", 1.18, 1.2, -1.41], ["Si", -1.42, 1.2, 1.19], ["Si", -1.36, -1.3, -1.34], ["C", -0.08, 2.12, 2.11], ["C", 2.11, 2.12, -0.08], ["C", 2.13, -0.07, 2.14], ["C", 2.15, -2.3, -0.08], ["C", -0.1, -2.3, 2.16], ["C", 2.15, -0.08, -2.31], ["C", -0.1, 2.16, -2.32], ["C", -2.32, -0.07, 2.16], ["C", -2.32, 2.17, -0.09], ["C", -0.08, -2.25, -2.25], ["C", -2.28, -2.24, -0.06], ["C", -2.3, -0.04, -2.28]], "+1, not settled": [["Si", -1.26, 1.27, 1.26], ["Si", -1.26, -1.26, -1.26], ["Si", 1.26, 1.26, -1.26], ["Si", 1.26, -1.26, 1.26], ["C", -2.22, -2.22, 0.0], ["C", -2.22, 0.0, 2.22], ["C", 2.22, 0.0, -2.22], ["C", 0.0, -2.22, -2.22], ["C", 0.01, 2.23, 2.22], ["C", 2.23, 2.22, 0.0], ["C", 2.22, -2.23, -0.01], ["C", 2.23, 0.01, 2.22], ["C", -0.01, -2.22, 2.23], ["C", -2.22, 2.23, -0.01], ["C", 0.0, 2.23, -2.23], ["C", -2.23, 0.01, -2.23]], "0, not settled": [["Si", -1.28, 1.17, 1.23], ["Si", 1.28, 1.16, -1.25], ["Si", -1.26, -1.28, -1.23], ["Si", 1.26, -1.29, 1.21], ["C", 0.0, 2.17, 2.2], ["C", 0.01, 2.16, -2.23], ["C", 2.25, 2.17, -0.01], ["C", 2.23, -0.05, 2.21], ["C", -2.25, 2.19, -0.01], ["C", -2.23, -0.04, -2.23], ["C", 0.0, -2.26, 2.2], ["C", -0.01, -2.26, -2.21], ["C", -2.23, -2.27, 0.0], ["C", -2.25, -0.05, 2.25], ["C", 2.26, -0.06, -2.27], ["C", 2.24, -2.29, -0.02]]}}}, "notes": {"on all the methods": ["Charges from +4 to −2 were calculated, in a supercell of 72 atoms whose images lie 9.7 Å apart. There, at one mean-value k-point, away from Γ, VASP relaxed 68 defect structures with PBEsol, and then, with r²SCAN, the best at each charge that the defect held. A relaxation stops, often at its first step in the second functional, once it is predicted to gain under 4 meV more in the first or 8 meV in the second (16 after its first step), and that gain is counted. One that runs out of steps may have up to 50 meV left. The size correction (after Kumagai and Oba) uses a static permittivity of 9.9. Of the structures in PBEsol, 40 began from random distortions, at charges of +4, +3, +2, +1, 0 and −1. Where PBEsol left other forms near the best there, the lowest few were relaxed in r²SCAN too. Last, four in PBEsol began from the best structure of a nearby charge. That stage found no clearly lower state that is counted. Since the first supercell's size can decide between close structures, one more of them, at a charge of +4, was relaxed in r²SCAN in a larger one too. No clearly lower state came of that.", "No charge more positive than +4 was calculated, though it may reach one, so a level may be missing, and the formation energy too high.", "Only the nearest neighbours are listed, so longer bonds may be left out.", "Every value leaves out spin–orbit coupling, which in r²SCAN hardly changes the host's gap.", "The host was relaxed with its symmetry kept. On a coarser k-mesh that both codes took, VASP's gap with the supercell's PAW files differs from our DFT code's in HSE06 by +0.004 eV (+0.2%), and in DD-RSH-CAM by +0.025 eV (+1.0%).", "DD-RSH-CAM's share of exact exchange comes from the electronic permittivity in r²SCAN, and wasn't made self-consistent. Fitted to the screening in the random-phase approximation on r²SCAN's bands, its inverse range is 1.45 Å⁻¹.", "The search can still miss a lower structure. In 91 settled defects of a random sample, twelve further random starting structures at each charge that they held lowered the least energy at some Fermi level by over 0.1 eV in 11, in r²SCAN's first supercell. The median of those falls was 0.4 eV (17% of the gap), and the largest 1.9 eV. Counting unstable charges too, 27 of 424 states fell by over 0.1 eV. This record's values include no such further random structures.", "To scale any error here, 0.1 eV is 4.5% of this crystal's gap in HSE06. The tests and other runs of ours that the methods' notes cite mostly used earlier builds of the programs."], "on r²SCAN": ["Aligned by the mean electrostatic potential, HSE06's valence-band top lies 0.49 eV below r²SCAN's, and its conduction-band bottom 0.01 eV above r²SCAN's, whose gap is 1.72 eV with the supercell's settings. Unless it is said below, a deep level stays put while those edges move, so its depth changes by that edge's shift.", "With r²SCAN, VASP also relaxed the states that are stable or nearly so in a larger supercell, of 144 atoms whose images lie 12.7 Å apart, and corrected them likewise. That changed their energies by −0.26 eV at +4, −0.14 eV at +3, −0.08 eV at +2, −0.10 eV at +1, +0.02 eV at 0 and −0.01 eV at −1. The results include those changes, while the structures and the relaxation that follows a capture are the first cell's. Any other charge takes the change of the nearest one that was repeated. Counting from the valence-band top, the first cell alone gave (+4/+3) at 0.28 eV; (+3/+2) at 0.54 eV; (+2/+1) at 1.03 eV; (+1/0) at 1.77 eV. A still larger cell might move (+4/+3) and (+1/0) by up to as much again, either way.", "No negative state was found to be stable in the gap (though the crossing (0/−1) lies only 0.08 eV inside the conduction band).", "At a charge of 0, with two unpaired electrons and 32% of the atoms' spin on one Zn, it has 4 Si at 2.13 to 2.17 Å, where C had 4 Si at 1.89 Å. At a charge of +1, with three unpaired electrons and 31% of the atoms' spin on one Zn, it has 4 Si at 2.19 Å, where C had 4 Si at 1.89 Å. At a charge of +2, with two unpaired electrons and 31% of the atoms' spin on one Zn, it has 4 Si at 2.19 to 2.31 Å, where C had 4 Si at 1.89 Å. At a charge of +3, with one unpaired electron and 58% of the atoms' spin on one Zn and two Si, it has 4 Si at 2.22 to 2.33 Å, where C had 4 Si at 1.89 Å. At a charge of +4, it has 3 C at 2.14 Å and 3 Si at 2.27 Å, where C had 4 Si at 1.89 Å (of which 1 Si is now 3.40 Å away), and lies 1.3 Å off the site.", "The atoms then move, by 1.4 amu^½ Å in mass-weighted distance, and give 0.38 eV to phonons, so the emission peaks at 0.83 eV. Of that relaxation, 0.10 eV is the correction for the cell's size, mostly for the ions' polarisation beyond it. The motion and its forces are only those within the cell. By the forces that set off that motion, the phonons' mean energy is 71 meV, and so the Huang–Rhys factor is 5.4. That makes the band 0.39 eV wide at half its height in the cold, and 0.42 eV at 300 K. The two states' parabolas cross 0.45 eV up, which is the classical barrier to capture without light. Any error in HSE06's gap passes into these energies. Stiff modes rule the phonons' mean energy, so the Huang–Rhys factor is a lower bound. In our tests of an earlier version of this method in GaN, emission peaks were 0.15 to 0.9 eV too low, or 4 to 26% of its gap.", "The spin isn't settled, since in the first supercell, with no unpaired electrons the charge of +2 lies only about 0.11 eV higher than with two; and with one unpaired electron the charge of +1 lies only about 0.15 eV higher than with three; and with no unpaired electrons the charge of 0 lies only about 0.09 eV higher than with two.", "The supercell's shape and volume were held, and the strain around this Zn reaches its images, so the formation energies may be too high or too low.", "The size correction reaches 3.2 eV in the first supercell, so the energy at a charge of +4 and +3 is less sure. The level (+4/+3) lies inside r²SCAN's own valence band, and would leave the gap if it moved with that edge to HSE06's. The charge +3 is stable by only 0.10 eV, which is within this method's error, so it may not be stable at all.", "The chemical potentials rest on energies at 0 K in r²SCAN, by our DFT code, of the elements, the host and any competing phases, each relaxed within its symmetry and searched for lower magnetic states in small cells. Those phases were picked from lists of known and predicted crystals by earlier calculations and learned potentials' estimates, so one may have been missed. Unmeasured cells that seem to be only the host with a little of the guest weren't counted."], "on HSE06": ["Our DFT code then relaxed the perfect cell and ten of the defect's structures in HSE06, on the same lattice. The perfect cell's atoms hardly moved. The valence-band top is the perfect cell's highest level, moved by HSE06's step from its k-point to the true top, and the gap of 2.2 eV is HSE06's by our DFT code.", "At each structure's end our DFT code searched for a lower electronic state, with the net spin free. The atoms were held in that search, so it can miss a state that is lower only once they have moved. For the states that count it found none more than 0.03 eV lower.", "With r²SCAN, VASP also relaxed the states that are stable or nearly so in a larger supercell, of 144 atoms whose images lie 12.7 Å apart, and corrected them likewise. That changed their energies by −0.26 eV at +4, −0.14 eV at +3, −0.08 eV at +2, −0.10 eV at +1, +0.02 eV at 0 and −0.01 eV at −1. HSE06 wasn't run in that cell, and its energies at those charges are given the same changes. A still larger cell might move a level by up to as much again, either way. Any other charge takes the change of the nearest one that was repeated.", "As the Fermi level rises through the gap, the defect's charge goes from +4 to +2, then +1, then 0, then −1. (+4/+2) lies 0.56 eV above the valence-band top and 1.67 eV below the conduction-band bottom. It takes more than one electron at once, but there the charge +3 lies 0.03 eV higher, so near that a negative U isn't shown. (+2/+1) lies 0.94 eV above the valence-band top and 1.29 eV below the conduction-band bottom. (+1/0) lies 1.80 eV above the valence-band top and 0.42 eV below the conduction-band bottom. (0/−1) lies 2.21 eV above the valence-band top and 0.02 eV below the conduction-band bottom.", "Counting from the valence-band top, the study from r²SCAN's energies, in the same gap, has (+4/+3) at 0.40 eV; (+3/+2) at 0.60 eV; (+2/+1) at 1.01 eV; (+1/0) at 1.88 eV.", "At a charge of −1, with one unpaired electron and 39% of the atoms' spin on one Zn and one Si, it has 4 Si at 2.14 Å, where C had 4 Si at 1.89 Å. At a charge of 0, with two unpaired electrons and 47% of the atoms' spin on one Zn and two Si, it has 4 Si at 2.15 to 2.20 Å, where C had 4 Si at 1.89 Å. At a charge of +1, with three unpaired electrons, it has 4 Si at 2.21 Å, where C had 4 Si at 1.89 Å. At a charge of +2, with two unpaired electrons and 54% of the atoms' spin on one Zn and three Si, it has 4 Si at 2.21 to 2.37 Å, where C had 4 Si at 1.89 Å. At a charge of +4, it has 3 C at 2.13 Å and 3 Si at 2.29 Å, where C had 4 Si at 1.89 Å (of which 1 Si is now 3.41 Å away), and lies 1.3 Å off the site.", "The defect's own relaxation in HSE06 gained 0.01 eV at +4, 0.04 eV at +3, 0.03 eV at +2, 0.03 eV at +1, 0.03 eV at 0, 0.03 eV at −1 and 0.03 eV at −2.", "At a charge of +2 the defect can capture an electron from the conduction-band bottom, which frees 1.29 eV. The atoms then move, by 1.6 amu^½ Å in mass-weighted distance, and give 0.46 eV to phonons, so the emission peaks at 0.82 eV. Of that relaxation, 0.10 eV is the correction for the cell's size, mostly for the ions' polarisation beyond it. The motion and its forces are only those within the cell. By the forces that set off that motion, the phonons' mean energy is 70 meV, and so the Huang–Rhys factor is 6.6. That makes the band 0.42 eV wide at half its height in the cold, and 0.45 eV at 300 K. The two states' parabolas cross 0.37 eV up, which is the classical barrier to capture without light. Any error in HSE06's gap passes into these energies. Stiff modes rule the phonons' mean energy, so the Huang–Rhys factor is a lower bound. This hybrid's light, as it's calculated here, wasn't checked against measurement.", "The level (0/−1) lies so near the conduction-band bottom that the charge −1 may not be stable."], "on DD-RSH-CAM": ["Our DFT code then relaxed the perfect cell and ten of the defect's structures in DD-RSH-CAM, on the same lattice. The perfect cell's atoms hardly moved. The valence-band top is the perfect cell's highest level, moved by DD-RSH-CAM's step from its k-point to the true top, and the gap of 2.4 eV is DD-RSH-CAM's by our DFT code. DD-RSH-CAM's share of exact exchange falls from 100% at short range to 15% at long range, which is the inverse of the crystal's electronic permittivity, and is half way between at 0.3 Å.", "At each structure's end our DFT code searched for a lower electronic state, with the net spin free. The atoms were held in that search, so it can miss a state that is lower only once they have moved. For the states that count it found none more than 0.03 eV lower.", "With r²SCAN, VASP also relaxed the states that are stable or nearly so in a larger supercell, of 144 atoms whose images lie 12.7 Å apart, and corrected them likewise. That changed their energies by −0.26 eV at +4, −0.14 eV at +3, −0.08 eV at +2, −0.10 eV at +1, +0.02 eV at 0 and −0.01 eV at −1. DD-RSH-CAM wasn't run in that cell, and its energies at those charges are given the same changes. A still larger cell might move a level by up to as much again, either way. Any other charge takes the change of the nearest one that was repeated.", "As the Fermi level rises through the gap, the defect's charge goes from +4 to +2, then +1, then 0, then −1. (+4/+2) lies 0.75 eV above the valence-band top and 1.69 eV below the conduction-band bottom. It takes more than one electron at once, but there the charge +3 lies 0.00 eV higher, so near that a negative U isn't shown. (+2/+1) lies 1.16 eV above the valence-band top and 1.29 eV below the conduction-band bottom. (+1/0) lies 2.01 eV above the valence-band top and 0.44 eV below the conduction-band bottom. (0/−1) lies 2.41 eV above the valence-band top and 0.03 eV below the conduction-band bottom.", "Counting from the valence-band top, the study from r²SCAN's energies, in HSE06's gap of 2.2 eV, has (+4/+3) at 0.40 eV; (+3/+2) at 0.60 eV; (+2/+1) at 1.01 eV; (+1/0) at 1.88 eV.", "At a charge of −1, with one unpaired electron and 39% of the atoms' spin on one Zn and one Si, it has 4 Si at 2.14 to 2.17 Å, where C had 4 Si at 1.89 Å. At a charge of 0, with two unpaired electrons and 47% of the atoms' spin on one Zn and two Si, it has 4 Si at 2.17 to 2.21 Å, where C had 4 Si at 1.89 Å. At a charge of +1, with three unpaired electrons, it has 4 Si at 2.22 Å, where C had 4 Si at 1.89 Å. At a charge of +2, with two unpaired electrons and 54% of the atoms' spin on one Zn and three Si, it has 4 Si at 2.22 to 2.38 Å, where C had 4 Si at 1.89 Å. At a charge of +4, it has 3 C at 2.14 Å and 3 Si at 2.30 Å, where C had 4 Si at 1.89 Å (of which 1 Si is now 3.39 Å away), and lies 1.3 Å off the site.", "The defect's own relaxation in DD-RSH-CAM gained 0.03 eV at +4, 0.07 eV at +3, 0.06 eV at +2, 0.05 eV at +1, 0.06 eV at 0, 0.07 eV at −1 and 0.06 eV at −2.", "At a charge of +2 the defect can capture an electron from the conduction-band bottom, which frees 1.29 eV. The atoms then move, by 1.6 amu^½ Å in mass-weighted distance, and give 0.46 eV to phonons, so the emission peaks at 0.83 eV. Of that relaxation, 0.10 eV is the correction for the cell's size, mostly for the ions' polarisation beyond it. The motion and its forces are only those within the cell. By the forces that set off that motion, the phonons' mean energy is 70 meV, and so the Huang–Rhys factor is 6.5. That makes the band 0.42 eV wide at half its height in the cold, and 0.45 eV at 300 K. The two states' parabolas cross 0.38 eV up, which is the classical barrier to capture without light. Any error in DD-RSH-CAM's gap passes into these energies. Stiff modes rule the phonons' mean energy, so the Huang–Rhys factor is a lower bound. This hybrid's light, as it's calculated here, wasn't checked against measurement.", "The level (0/−1) lies so near the conduction-band bottom that the charge −1 may not be stable."]}, "run_times": ["HSE06 single point, with a search for lower states, in our DFT code (72 atoms): 85 s on 8 vCPUs (AMD EPYC).", "HSE06 relaxation, with a search for lower states, in our DFT code (72 atoms): 34 s on 8 vCPUs (AMD EPYC).", "HSE06 band edges of the host in our DFT code (2 atoms): 5 s on 16 vCPUs (AMD EPYC).", "HSE06 relaxation, with a search for lower states, in our DFT code, 10 runs (72 atoms): 11 to 32 s each on one H200.", "DD-RSH-CAM single point, with a search for lower states, in our DFT code (72 atoms): 107 s on 8 vCPUs (AMD EPYC).", "DD-RSH-CAM relaxation, with a search for lower states, in our DFT code (72 atoms): 48 s on 8 vCPUs (AMD EPYC).", "DD-RSH-CAM band edges of the host in our DFT code (2 atoms): 7 s on 16 vCPUs (AMD EPYC).", "DD-RSH-CAM relaxation, with a search for lower states, in our DFT code, 10 runs (72 atoms): 19 to 40 s each on one H200.", "HSE06 single point, with a search for lower states, in our DFT code (72 atoms): 13 s on one H200.", "DD-RSH-CAM single point, with a search for lower states, in our DFT code (72 atoms): 15 s on one H200.", "HSE06 single point of a reference in our DFT code, 2 runs (2 to 4 atoms): 16 to 23 s each on 8 vCPUs (AMD EPYC).", "r²SCAN single point, with a search for lower states, in our DFT code, 6 runs (72 atoms): 36 to 104 s each on 8 vCPUs (AMD EPYC, Intel Xeon).", "r²SCAN single point of a reference in our DFT code, 2 runs (2 to 4 atoms): 4 s each on 8 vCPUs (AMD EPYC).", "G₀W₀ of the host in our DFT code (2 atoms): 5 s on 16 vCPUs (AMD EPYC).", "G₀W₀ of a doped supercell in our DFT code (72 atoms): 28 s on 16 vCPUs (Intel Xeon)."]}